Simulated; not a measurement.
{"formula": "LaIrP", "space_group": "I4_1md", "property": "Mössbauer parameters", "of": {"nucleus": "193Ir"}, "method": {"name": "r²SCAN", "program": "dft", "known_error": "These runs use's own PAW data, which differ from the ground state's."}, "notes": ["Spin–orbit coupling is left out, which can move the gradients at and beside Ir. In our tests it moved some heavy elements' by next to nothing, and Bi's in Bi₂Se₃ by over half.", "The remaining notes are on the crystal's structure and ground state.", "A real form can lie above another if it is made at high pressure or temperature. DFT can also misrank two forms, as r²SCAN puts rutile above anatase, and hcp Co above bcc."], "caution": "The crystal's structure or ground state is in some doubt; see the notes after the results.", "values": {"sites": {"Ir": {"isomer_shift_mm_per_s": 0.63, "quadrupole_splitting_mm_per_s": 6.8, "Vzz_1e21_V_per_m2": 43.8, "asymmetry": 0.2, "Vzz_axis": "at right angles to c"}}}, "structure": {"cell": {"a": 4.161, "c": 14.307}, "sites": [["La", "4a", 0, 0, 0], ["Ir", "4a", 0, 0, 0.4115], ["P", "4a", 0, 0, 0.5788]], "relaxed_in": "r²SCAN", "starting_structure": "a calculated one from the Materials Project"}, "ground_state": {"method": "r²SCAN", "program": "dft", "energy_above_hull_meV_per_atom": 36, "magnetic_order": "none"}, "notes_on_the_results": {"notes": ["The parameters are for atoms at rest. Velocities are for the γ ray of 73 keV. The splitting has the sign of eQVzz, for the ground level's tabulated quadrupole moment Q of +751 mb (Stone, IAEA, INDC(NDS)-0833, 2021).", "By Löwdin's projections in the DFT code, Ir's d orbitals hold 8.13 electrons, and dxy + dx²−y² − (dxz + dyz)/2 − dz² is −0.21, with z along the axis of Vzz. These counts move charge from anions to cations, so they compare only between sites with like neighbours, and to about 0.03 electron. A positive imbalance makes Vzz more positive, but uneven p orbitals, which aren't counted, often outweigh it.", "The isomer shift is against Ir metal, from the density at the nucleus by a straight line that is fitted to the measured shifts of 7 sites. So few sites make the known error itself unsure, and five of them are complex ions, which we calculated in salts of our own choice.", "The remaining notes are on the crystal's structure and ground state.", "The crystal lies 36 meV per atom above another structure of this formula, one from Alexandria in space group P2_13."]}, "run_times": {"this_property": ["r²SCAN single point with electric field gradients (6 atoms, 3,200 k-points): 54 s on 4 vCPUs (Intel Xeon).", "r²SCAN single point with electric field gradients on a coarser k-mesh as a check (6 atoms, 1,728 k-points): 34 s on 4 vCPUs (Intel Xeon).", "r²SCAN single point (6 atoms, 800 k-points): 21 s on 4 vCPUs (AMD EPYC).", "Together these used 7.3 vCPU-minutes."]}}